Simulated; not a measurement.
{"formula": "TiI2Cl", "space_group": "Amm2", "property": "lattice thermal conductivity", "of": {"temperature_K": 600}, "method": {"name": "the phonons' Boltzmann equation by relaxation times, with three-phonon and isotope scattering but none by spins, and wave-like tunnelling between branches, on forces from r²SCAN+U+rVV10", "program": "The DFT code and phono3py 4.13, with our own scripts for the force constants", "known_error": "In our tests near 300 K, some in PBEsol, crystals that were too anharmonic for this method or had imaginary modes came out at 0.3 to 4 times the measured value."}, "notes": ["I and Cl are ordered here on sites with like surroundings, over which a real sample may mix them at random. The conductivity is the ordered model's. Scattering by disorder is left out, so the disordered alloy's may be several times lower, above all where it mixes unlike masses.", "An element's sites are numbered in the order in which the structure lists them.", "Wavevectors q are in the reciprocal axes of the conventional cell. After ≡ comes the shortest equivalent one.", "The values leave out spin–orbit coupling.", "The remaining notes are on the crystal's structure and ground state.", "In our tests on five chlorides and bromides, the gap in r²SCAN with a U was up to 1.5 eV too narrow.", "r²SCAN+U+rVV10 can choose the wrong magnetic order, or give one to a crystal that really has none.", "A U can give moments to a compound with one d electron that really has none, as it does the metal SrVO₃, and VO₂, whose ions really pair."], "caution": "Some of these results are doubtful; see the notes after them.", "structure": {"cell": {"a": 6.371, "b": 12.047, "c": 7.105}, "sites": [["Ti", "4c", 0.2591, 0, 0], ["I", "2a", 0, 0, 0.3219], ["I", "2b", 0.5, 0, 0.669], ["I", "4d", 0, 0.1657, 0.8504], ["Cl", "4e", 0.5, 0.1376, 0.1322]], "relaxed_in": "r²SCAN+U+rVV10 (U = 1.4 eV on Ti)", "starting_structure": "a calculated one from the Open Quantum Materials Database"}, "values": {"conductivity_W_per_m_K": null}, "ground_state": {"method": "r²SCAN+U+rVV10", "program": "dft", "energy_above_hull_meV_per_atom": 36, "magnetic_order": "antiferromagnetic"}, "notes_on_the_results": {"notes": ["The conductivity isn't settled, since the fitted force constants give imaginary phonons, among them one of 7i cm⁻¹ at the zone-boundary point q = (0, 0, 1) ≡ (0, 1, 0) (in the Brillouin zone of Amm2), moving the atoms mostly along a, with 76% of its kinetic energy on I (38% on I3 and 19% on I1), 14% on Ti and 10% on Cl, which may be the fit's error or a real instability.", "With the imaginary modes simply left out, phono3py gives 0.80 W/(m K) at 600 K, as a mean over directions, with principal values from 0.20 to 1.8. That is by relaxation times and tunnelling, and without four-phonon scattering. It may be far off, and counts as no value. In our test in DFT, five real crystals with modes of up to 110i cm⁻¹ came out at 0.3 to 1.9 times their measured conductivities.", "The forces are those of the antiferromagnetic state that was calculated, at 0 K. Its spins or orbitals then have less symmetry than the crystal, so the fit averages the force constants over their domains, and misses the harmonic forces by 1.3%. Heat that the spins carry is left out, and so is their scattering of phonons. That scattering would lower the lattice's part, above all where the spins are disordered. In our test at 300 K, MnF₂, MnO and MnTe, and NiO and Fe₂O₃ with a U, came out at 0.7 to 1.4 times their measured conductivities, but Cr₂O₃ at 3.4 times.", "Its harmonic spectrum, by frozen waves, leaves it unsettled whether any mode is imaginary."]}, "run_times": {"this_property": ["Drawing of randomly displaced supercells: 2 s on 4 vCPUs (AMD EPYC).", "r²SCAN+U+rVV10 single point, 48 runs (spin-polarised): from 1.9 min (128 atoms, 2 k-points) to 22 min (160 atoms, 4 k-points) on 16 vCPUs, summing to 7.1 h.", "r²SCAN+U+rVV10 single point, 2 runs (spin-polarised): 6.3 min (128 atoms, 4 k-points) and 8.2 min (160 atoms, 3 k-points) on 32 vCPUs.", "PBEsol+U single point, 2 runs (32 atoms, 12 k-points, spin-polarised): 9 to 22 s each on 16 vCPUs.", "PBEsol+U search for the lowest filling of the orbitals (32 atoms, 9 k-points, spin-polarised, light settings): 5.3 min on 16 vCPUs (Intel Xeon).", "PBEsol+U relaxation, 2 runs (32 atoms, spin-polarised): 73 s (32 k-points, 2 steps) and 93 s (12 k-points, 7 steps) on 16 vCPUs (Intel Xeon).", "PBEsol+U single point with band energies, 3 runs (32 atoms, 32 k-points, spin-polarised): from 1.7 min (bands at 42 k-points) to 4.7 min (bands at 43 k-points) on 16 vCPUs (Intel Xeon), summing to 8.5 min.", "PBEsol+U DFPT permittivity and Born charges with their ground state (32 atoms, 18 k-points, spin-polarised): 1.9 h on 32 vCPUs (Intel Xeon).", "phono3py, harmonic phonons, after a fit of force constants to given forces (8 atoms, 1,210 q-points): 44 s on 16 vCPUs (AMD EPYC).", "phono3py, phonon Boltzmann transport by relaxation times with three-phonon scattering, after a fit of force constants to given forces (8 atoms, 1,210 q-points): 2.0 min on 16 vCPUs (AMD EPYC).", "Together these used 188 vCPU-hours."]}}